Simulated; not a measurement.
{"formula": "Ba3Cu3Ga8", "space_group": "Immm", "property": "plasma frequency and Fermi velocity", "method": {"name": "r²SCAN", "program": "The DFT code and BoltzTraP2 26.3.1", "known_error": "In our tests on 28 metals, its plasma frequencies missed the measured ones by 13% in the median and were mostly too high, most of all in the magnets Fe and FeSn, at 1.7 and 2.6 times the measured."}, "notes": ["BoltzTraP2 interpolated the bands from 901 irreducible k-points. The sums over the Fermi surface are at 300 K, without spin–orbit coupling. The plasma frequency is Drude's, unscreened. All electrons are taken to have one mean free path λ, which isn't calculated. Correlations that make electrons heavier are left out."], "structure": {"cell": {"a": 4.31, "b": 11.598, "c": 12.311}, "sites": [["Ba", "2a", 0, 0, 0], ["Ba", "4i", 0, 0, 0.2945], ["Cu", "2d", 0.5, 0, 0.5], ["Cu", "4h", 0, 0.217, 0.5], ["Ga", "8l", 0, 0.3057, 0.1089], ["Ga", "8l", 0, 0.3178, 0.3251]], "relaxed_in": "r²SCAN", "starting_structure": "a calculated one from the Alexandria database"}, "values": {"plasma_frequency_eV": 3.14, "rms_fermi_velocity_1e5_m_per_s": 5.76, "resistivity_times_mean_free_path_1e-16_ohm_m2": 29.9, "lowest_plasma_frequency_eV": 2.95, "highest_plasma_frequency_eV": 3.28, "resistivity_times_mean_free_path_along_best_axis_1e-16_ohm_m2": 27.2, "resistivity_times_mean_free_path_along_worst_axis_1e-16_ohm_m2": 34.1}, "ground_state": {"method": "r²SCAN", "program": "dft", "energy_above_hull_meV_per_atom": 107, "magnetic_order": "none"}, "notes_on_the_results": {"notes": ["The plasma frequency is 3.28 eV along a, 3.19 along c and 2.95 along b, with a root mean square of 3.14. On their own k-mesh, these sums have 0.25 states per eV and atom at the Fermi level.", "The resistivity times λ is 27.2 × 10⁻¹⁶ Ω m² along a, 29.2 along c and 34.1 along b, with a harmonic mean of 29.9."]}, "run_times": {"this_property": ["r²SCAN single point with band energies, 7 runs (14 atoms, 160 k-points): from 15 s (bands at 135 k-points) to 71 s (bands at 901 k-points) on 16 vCPUs, summing to 4.3 min.", "BoltzTraP2, band interpolation and Boltzmann transport, 4 runs (14 atoms): from 3 s (6 bands, 54 irreducible k-points) to 6 s (7 bands, 901 irreducible k-points) on 4 vCPUs (AMD EPYC), summing to 16 s.", "Together these used 70 vCPU-minutes."]}}